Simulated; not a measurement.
{"formula": "VRhSn", "space_group": "F-43m", "property": "refractive index and optical absorption", "method": {"name": "r²SCAN by independent particles, moved to HSE06's gap, without excitons, local fields, phonons or spin–orbit coupling", "program": "dft", "known_error": "In our tests on 54 crystals with direct gaps over 1.2 eV, it missed the refractive index measured below the gap by 3% on average, while Abbe numbers were about a quarter too high, and absorption near the edge was often only half the measured."}, "notes": ["The onsets share the error of HSE06's gap. In our tests on 13 compounds of Ru, Rh or Os without moments, to which it gave under 2.3 eV, HSE06's gap was always wider than the measured one, by 0.35 eV on average.", "The remaining notes are on the crystal's structure and ground state.", "In an intermetallic compound, boride, carbide or silicide of a transition metal, the gap in r²SCAN can be too wide as well as too narrow."], "caution": "Some of these results are doubtful; see the notes after them.", "values": {"refractive_index_at_long_wavelengths": 4.91, "electronic_permittivity": 24.1, "refractive_index_at_589_nm": 6.33, "abbe_number": null, "onset_of_direct_absorption_at_1_per_μm_eV": 1.67, "onset_above_band_gap_eV": 0.37, "onset_of_direct_absorption_at_10_per_μm_eV": 1.79, "direct_absorption_at_589_nm_per_μm": 88, "efficiency_of_an_ideal_solar_cell_0.5_μm_thick_by_direct_absorption_percent": 21.3}, "structure": {"cell": {"a": 6.015}, "sites": [["V", "4a", 0, 0, 0], ["Rh", "4c", 0.25, 0.25, 0.25], ["Sn", "4b", 0.5, 0.5, 0.5]], "relaxed_in": "r²SCAN", "starting_structure": "a calculated one from the Open Quantum Materials Database"}, "ground_state": {"method": "r²SCAN", "program": "dft", "energy_above_hull_meV_per_atom": 69, "magnetic_order": "none"}, "notes_on_the_results": {"notes": ["Every transition is moved up by 0.60 eV, which makes the least direct gap 1.67 eV, as in HSE06. The band gap in HSE06 is 1.31 eV, and without phonons nothing is absorbed between the two.", "The transition across r²SCAN's least direct gap, at X, is allowed: its Kane energy 2|p|²/m is 1.96 eV, as a mean over polarisations. That is summed over the 2 transitions within about 0.03 eV of the lowest.", "Up to 9 eV, the mean ε₂, smoothed by 0.1 eV, has peaks of 67 at 2.0 eV, 27 at 4.4 eV and 7.4 at 7.0 eV.", "Light of 589 nm lies above the direct gap, so the index there is the real part of a complex one, which we haven't tested and which can change fast with the wavelength. The index doesn't rise from 656 nm to 486, where it is 10.43 and 2.56, so it has no Abbe number.", "Sunlight (AM1.5G) offers 35.7 mA/cm² above the band gap of 1.31 eV, of which a film 500 nm thick on a mirror, with no reflection at its front, absorbs 23.1 by direct transitions. With only the radiative loss of a perfect absorber with that gap, a film's efficiency would be 21.3%. With so indirect a gap a real film also absorbs with a phonon's help, as silicon does, and could be far more efficient.", "Spin–orbit coupling, which is left out, narrows the least direct gap by 0.14 eV, and may move the onsets by as much."]}, "run_times": {"this_property": ["HSE06 single point with band energies (3 atoms, 7×7×7 k-mesh, bands at 4 k-points): 12 s on 16 vCPUs (AMD EPYC).", "r²SCAN single point with independent-particle optics, 2 runs (3 atoms, 8×8×8 k-mesh): 6 s (1 k-point for the optics, 15 empty bands) and 14 s (22 empty bands, k·p interpolation between the k-points) on 4 vCPUs (AMD EPYC).", "Together these used 4.5 vCPU-minutes."]}}